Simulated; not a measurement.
{"material": "amorphous Si₁₄Ge₅Se₈₁", "family": "infrared chalcogenide glasses", "design": {"base": "Se", "second": "Ge", "second_percent": 5, "third": "Si", "third_percent": 14, "fourth": null, "fourth_percent": 0}, "nominal_atomic_percent": {"Ge": 5.0, "Se": 81.0, "Si": 14.0}, "method": "One cell of this glass, which learned potentials quenched from the melt and DFT then relaxed. One cell's values scatter about the glass's. The melts were cooled under a load, which was chosen to bring six trial glasses near their measured densities. So fast a quench leaves more disorder than a real glass has, and the composition may really crystallise or unmix. VASP then calculated the cells in r²SCAN+rVV10 at one k-point, without spin. A cell counts as relaxed if no force is over 0.15 eV/Å. A learned potential proposes how the ions follow a strain or a field, and directions in which it slides are pinned. That can leave one cell's modulus a fifth too high. The moduli are Voigt's averages, an upper bound. Neighbours are counted within 0.4 Å of the sum of their covalent radii but not across four-membered rings, and their means are over the atoms. The mean bond length averages each kind of bond's median. The formation energy is from the elements' crystals and molecules, whose runs had their own cutoff and k-meshes, with no correction. The electrons' responses are plain r²SCAN's. The spectrum is of independent electrons on a finer mesh, with the empty bands raised by HSE06's shift. Tauc's line is fitted where α is 100,000 to 400,000 per cm. The index is at 1550 nm, from that spectrum alone. The index leaves out the defects' absorption, below the Tauc gap or under 0.25 eV in r²SCAN. A nearly gapless cell's index can be a fifth from the others'.", "check_against_measurements": {"summary": "Against measurements on chalcogenide films and glasses, this method's mean error, and its root-mean-square error in a change, were: density 3% low and 4% (32 cases, and 1 with no value); Young's modulus 14% low and 20% (32 cases); index 7% high and 11% (18 cases); dielectric constant κ 4% high and 24% (8 cases, and 2 with no value); Tauc gap 22% low and 29% (27 cases). Over amorphous materials of all sorts, they were 1% high and 2% for 50 bond lengths, and 1% high and 13% for 53 coordination numbers. Between like materials the Tauc gap did no better than predicting no change. There were too few cases to judge dielectric constant κ. No formation energy or thermal conductivity was compared.", "properties": {"density": {"bar": "met", "least_change_taken_as_resolved": "10%"}, "Young's modulus": {"bar": "missed, with an error in a change of 20%, against a bar of 13% and 44% for predicting no change", "least_change_taken_as_resolved": "22%"}, "refractive index": {"bar": "missed, with an error in a change of 11%, against a bar of 3.5% and 22% for predicting no change", "least_change_taken_as_resolved": "13%"}, "mean bond length": {"bar": "missed, with an error in a change of 2.7% among films, against a bar of 2% and 22% for predicting no change", "least_change_taken_as_resolved": "4%"}, "mean coordination number": {"bar": "missed, with an error in a change of 13% (15% among films), against a bar of 10% and 69% for predicting no change", "least_change_taken_as_resolved": "17%"}}, "failed": {"Tauc gap, between like materials": "an error in a change of 29%, against a bar of 9% and 24% for predicting no change"}}, "atoms_in_the_cell": {"Ge": 5, "Se": 81, "Si": 14}, "density_g_per_cm3": 3.887, "youngs_modulus_gpa": 11.692, "mean_coordination": 2.38, "mean_bond_length_angstrom": 2.33, "formation_energy_ev_per_atom": -0.17, "bulk_modulus_gpa": 10.267, "shear_modulus_gpa": 4.462, "failures": [], "structure_from_the_learned_potential": {"cubic_cell_side_angstrom": 14.535, "positions_angstrom": {"Ge": [[7.879, 14.13, 3.885], [9.811, 2.139, 7.223], [9.293, 12.206, 1.044], [13.292, 13.453, 8.421], [7.12, 11.12, 12.888]], "Se": [[5.758, 4.974, 1.059], [9.845, 13.979, 14.076], [2.503, 3.015, 4.297], [10.161, 8.727, 11.189], [11.08, 4.127, 6.739], [1.801, 3.586, 6.439], [1.37, 12.971, 1.439], [5.937, 9.262, 11.993], [6.071, 11.415, 8.359], [3.308, 14.113, 8.617], [14.023, 4.199, 2.85], [13.871, 8.768, 5.783], [13.312, 12.256, 13.758], [7.858, 12.687, 11.281], [6.067, 9.097, 5.753], [3.803, 4.473, 7.275], [12.494, 0.964, 11.964], [0.22, 4.039, 11.884], [1.662, 0.702, 12.726], [6.102, 12.752, 6.462], [2.98, 6.922, 0.332], [6.864, 7.226, 4.439], [13.966, 8.918, 11.255], [13.257, 1.304, 8.148], [7.529, 5.875, 11.817], [8.392, 13.501, 6.115], [4.648, 7.818, 7.031], [7.636, 4.735, 7.384], [10.511, 5.171, 10.079], [8.87, 10.267, 14.266], [11.092, 0.467, 6.039], [12.908, 6.595, 5.763], [5.074, 1.032, 7.882], [4.278, 3.461, 12.671], [13.677, 0.497, 3.198], [9.347, 1.208, 2.973], [11.337, 12.226, 2.246], [7.442, 12.264, 2.502], [7.397, 4.282, 2.648], [1.073, 13.703, 5.639], [0.145, 12.855, 10.283], [2.751, 7.664, 5.602], [2.718, 7.017, 11.259], [11.186, 12.061, 11.048], [10.831, 5.248, 2.99], [0.256, 11.342, 2.698], [9.858, 1.413, 9.525], [12.851, 1.049, 1.029], [4.432, 3.0, 8.971], [9.875, 8.942, 3.052], [5.896, 0.928, 3.76], [10.231, 7.155, 14.324], [2.333, 10.255, 13.098], [5.322, 12.005, 14.196], [13.864, 12.346, 6.407], [1.659, 9.717, 8.63], [7.967, 2.398, 10.533], [3.419, 1.888, 1.174], [11.538, 5.295, 13.674], [9.999, 3.529, 13.495], [3.573, 11.144, 3.77], [11.091, 12.608, 8.745], [5.768, 12.832, 10.218], [0.465, 6.407, 8.465], [13.158, 7.839, 2.189], [9.269, 9.243, 7.781], [2.913, 12.778, 6.743], [0.596, 2.027, 9.35], [7.782, 7.581, 8.643], [0.811, 4.086, 14.193], [12.567, 1.907, 4.677], [9.282, 5.444, 5.895], [6.96, 1.57, 0.121], [3.266, 13.355, 2.808], [1.756, 4.845, 3.063], [7.579, 2.506, 6.507], [4.61, 8.575, 0.966], [2.123, 9.917, 2.434], [7.649, 8.265, 2.544], [14.215, 7.717, 13.28], [11.155, 8.656, 9.036]], "Si": [[9.049, 4.174, 11.501], [0.047, 1.804, 11.551], [9.05, 6.872, 10.442], [1.938, 8.017, 13.148], [1.092, 7.97, 9.985], [12.904, 6.035, 3.551], [12.986, 13.261, 11.742], [4.514, 9.97, 13.653], [7.331, 2.024, 2.338], [11.888, 13.589, 0.498], [10.94, 7.272, 1.939], [5.176, 2.967, 0.154], [1.097, 8.133, 7.104], [2.46, 2.568, 13.769]]}}, "structure_relaxed_by_dft": {"cubic_cell_side_angstrom": 14.511, "positions_angstrom": {"Ge": [[7.948, 13.836, 3.923], [9.748, 2.076, 7.159], [9.321, 12.102, 0.953], [13.355, 13.583, 8.376], [7.204, 11.161, 12.698]], "Se": [[5.93, 4.916, 1.151], [9.826, 13.922, 13.998], [2.453, 2.912, 4.365], [10.079, 8.787, 11.107], [11.144, 4.023, 6.907], [1.781, 3.48, 6.517], [1.269, 12.921, 1.579], [5.946, 9.35, 11.779], [5.844, 11.45, 8.408], [3.298, 14.455, 8.682], [13.888, 4.047, 2.836], [13.741, 8.681, 5.713], [13.343, 12.263, 13.684], [7.957, 12.74, 11.095], [6.104, 9.078, 5.625], [3.688, 4.672, 7.208], [12.451, 1.018, 11.946], [0.189, 4.147, 12.008], [1.655, 0.79, 12.737], [6.028, 12.693, 6.452], [3.16, 6.95, 0.246], [7.025, 7.149, 4.463], [13.935, 8.934, 11.268], [13.255, 1.45, 8.16], [7.465, 5.892, 11.919], [8.43, 13.086, 6.119], [4.627, 7.978, 6.994], [7.63, 4.745, 7.35], [10.384, 5.232, 10.037], [8.888, 10.196, 14.102], [11.064, 0.379, 6.042], [12.852, 6.473, 5.75], [5.159, 1.258, 7.836], [4.416, 3.402, 12.692], [13.606, 0.412, 3.217], [9.343, 1.026, 3.044], [11.351, 12.195, 2.182], [7.491, 12.057, 2.424], [6.79, 3.98, 3.163], [1.166, 13.899, 5.672], [0.228, 12.982, 10.233], [2.711, 7.684, 5.573], [2.699, 7.048, 11.198], [11.269, 12.057, 10.954], [10.675, 5.22, 2.891], [0.165, 11.149, 2.579], [9.617, 1.294, 9.467], [12.855, 1.043, 1.049], [4.607, 3.271, 8.862], [9.892, 8.93, 2.925], [5.907, 0.576, 3.853], [10.412, 7.194, 14.169], [2.393, 10.307, 13.052], [5.437, 12.058, 14.049], [13.948, 12.49, 6.347], [1.568, 9.727, 8.567], [7.853, 2.453, 10.527], [3.471, 1.858, 1.233], [11.636, 5.283, 13.539], [10.04, 3.553, 13.459], [3.186, 10.892, 3.981], [11.126, 12.793, 8.707], [5.831, 13.038, 10.149], [0.4, 6.403, 8.437], [13.185, 7.695, 2.208], [9.017, 9.189, 7.732], [2.913, 12.961, 6.953], [0.551, 2.264, 9.402], [7.572, 7.557, 8.708], [0.968, 4.187, 14.26], [12.504, 1.867, 4.697], [9.451, 5.548, 6.166], [7.043, 1.553, 0.251], [3.424, 12.848, 2.747], [1.637, 4.702, 3.097], [7.596, 2.588, 6.255], [4.759, 8.636, 0.838], [1.953, 9.628, 2.432], [7.696, 8.129, 2.482], [14.24, 7.785, 13.325], [10.958, 8.639, 8.91]], "Si": [[8.996, 4.198, 11.503], [0.022, 1.922, 11.605], [8.913, 6.912, 10.477], [1.994, 8.068, 13.121], [1.042, 7.98, 9.949], [12.77, 5.888, 3.535], [13.006, 13.306, 11.69], [4.594, 10.028, 13.519], [7.276, 1.835, 2.508], [11.889, 13.574, 0.438], [10.964, 7.227, 1.855], [5.248, 2.947, 0.245], [1.013, 8.12, 7.048], [2.551, 2.602, 13.798]]}}, "run_times": ["melt and quench on a learned NEP in LAMMPS, and an anneal on PET-MAD-S 1.6, 6 runs (100 atoms): 1,259 to 1,301 s each on 4 vCPUs (AMD EPYC).", "r²SCAN+rVV10 relaxation in VASP, 6 runs (100 atoms): 382 to 1,409 s each on 16 vCPUs (AMD EPYC, Intel Xeon).", "r²SCAN response to a field in VASP, 4 runs (100 atoms): 1,431 to 2,053 s each on 16 vCPUs (AMD EPYC, Intel Xeon).", "r²SCAN+rVV10 force constants in VASP, 4 runs (100 atoms): 406 to 841 s each on 16 vCPUs (AMD EPYC, Intel Xeon).", "r²SCAN+rVV10 elastic constants in VASP, 6 runs (100 atoms): 771 to 1,273 s each on 16 vCPUs (AMD EPYC, Intel Xeon).", "HSE06 levels in VASP, 4 runs (100 atoms): 177 to 357 s each on 16 vCPUs (AMD EPYC).", "r²SCAN optical spectrum in VASP, 4 runs (100 atoms): 474 to 854 s each on 16 vCPUs (AMD EPYC)."]}